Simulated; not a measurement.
{"formula": "Ba2CrTiO6", "space_group": "I4/mmm", "property": "relaxed structure and formation energy", "method": {"name": "r²SCAN+U (U = 1 eV on Cr and 1.4 eV on Ti)", "program": "dft", "known_error": "On oxides and halides with a U in our tests, it missed measured formation enthalpies by 0.03 eV per atom and volumes by 1% on average. Its competing phases and elements may have used any of our builds. Put on one zero, their energies agreed within 0.13 meV per atom in nine of ten, but about one magnetic run in fifty ended in another state."}, "notes": ["A learned potential took the relaxation's first steps, and DFT finished it. No distortion of lower symmetry was looked for, except any that an order of spins or orbitals brings, so the crystal may be unstable against one.", "The hull is built from a list of measured and predicted phases of these elements, in the same method. Most of those were relaxed by a learned potential and then loosely by DFT, which in a few left the potential's cell as it was.", "The energies of the metals with a U, and of O₂, F₂ and Cl₂, each have a shift that is fitted to measured formation enthalpies.", "A label such as O1 counts that element's sites, in the structure's order.", "The formation energy is relative to bcc Ba, Cr's fitted energy, Ti's fitted energy and O₂'s fitted energy.", "Our list of phases has no other structure of this formula, so none was compared.", "Its gap is called direct or indirect in the zone of the magnetic cell, which is twice as large as the crystal's primitive cell and folds its bands.", "r²SCAN+U can choose the wrong magnetic order, or give one to a crystal that really has none.", "With a U, an order of the d orbitals can distort a crystal far more than it really does."], "caution": "Some of these results are doubtful; see the notes after them.", "values": {"formation_energy_eV_per_atom": -2.973, "energy_above_hull_meV_per_atom": 63, "band_gap_eV": 0.06, "gap_is_direct": true, "least_direct_gap_eV": 0.06, "density_g_per_cm3": 6.29, "volume_Å3_per_atom": 12.42, "magnetic_order": "antiferromagnetic", "kind_of_order_is_decided_in_this_method": true, "net_moment_μB_per_formula_unit": 0.0, "dimensions_of_bonding": 3, "is_polar": false, "nearest_neighbours_Å": {"Cr–O": 1.93, "Ti–O": 1.97, "Ba–O": 2.79}, "neighbours": {"Ba": "12 O (4 at 2.79 and 8 at 2.81 Å) [BaO₁₂ cuboctahedron]", "Cr": "6 O (4 at 1.93 and 2 at 2.04 Å) [CrO₆ octahedron]", "Ti": "6 O (2 at 1.97 and 4 at 2.01 Å) [TiO₆ octahedron]", "O1": "1 Ti at 1.97 Å, 1 Cr at 2.04 Å (Ti–O–Cr 180°) and 4 Ba at 2.79 Å", "O2": "1 Cr at 1.93 Å, 1 Ti at 2.01 Å (Cr–O–Ti 180°) and 4 Ba at 2.81 Å"}, "shortest_distances_of_other_pairs_Å": {"Ba–Cr": 3.43, "Ba–Ti": 3.43, "Ba–Ba": 3.94, "Cr–Ti": 3.94}, "lowest_mixture_of_other_formulas": [{"formula": "BaTiO3", "space_group": "R3m", "share_of_atoms": 0.5, "formation_energy_eV_per_atom": -3.412, "structure_is_from": "the Materials Project"}, {"formula": "Ba3Cr2O8", "space_group": "C2", "share_of_atoms": 0.325, "formation_energy_eV_per_atom": -2.686, "structure_is_from": "the Materials Project"}, {"formula": "BaCr2O4", "space_group": "Pmmn", "share_of_atoms": 0.175, "formation_energy_eV_per_atom": -2.611, "structure_is_from": "the Materials Project"}], "energy_above_that_mixture_meV_per_atom": 63}, "structure": {"cell": {"a": 5.572, "c": 8.002}, "sites": [["Ba", "4d", 0, 0.5, 0.25], ["Cr", "2a", 0, 0, 0], ["Ti", "2b", 0, 0, 0.5], ["O", "4e", 0, 0, 0.2544], ["O", "8h", 0.2444, 0.2444, 0]], "relaxed_in": "r²SCAN+U (U = 1 eV on Cr and 1.4 eV on Ti)", "before_relaxation": {"source": "a calculated one from the Alexandria database", "space_group": "Fm-3m", "cell": {"a": 8.041}, "sites": [["Ba", "8c", 0.25, 0.25, 0.25], ["Cr", "4a", 0, 0, 0], ["Ti", "4b", 0.5, 0.5, 0.5], ["O", "24e", 0.2507, 0, 0]]}}, "notes_on_the_results": {"notes": ["The crystal's structure is within 0.1 Å of space group Fm-3m.", "The crystal's relaxation began in space group Fm-3m with 10 atoms in the primitive cell, and didn't keep that symmetry.", "Through its 12 O, Ba shares faces with 6 Ba, 4 Cr and 4 Ti, and corners with 12 Ba. Through its 6 O, Cr shares faces with 8 Ba, and corners with 6 Ti. Through its 6 O, Ti shares faces with 8 Ba, and corners with 6 Cr.", "Against the structure on which the magnetic orders were first compared, the lowest one's relaxation strains the crystal by up to 1.1% and shifts atoms by up to 0.05 Å.", "Occupations of the d shells' natural orbitals, out of 1 for each spin, with U = 1 eV on Cr and 1.4 eV on Ti: Cr, majority 0.98 × 2, 0.42, 0.38, 0.34 and minority 0.33, 0.30, 0.21, 0.16 × 2; Ti, 0.28, 0.26, 0.20 × 2, 0.18 in both spins.", "The electrons with a U may settle in several states, and this is the lowest that a search found in this cell. The orbitals with a U have less symmetry than the starting structure, and the atoms were free to follow.", "In our tests on oxides of tetravalent or pentavalent Cr, so narrow a gap in r²SCAN with a U was typically a quarter of HSE06's. So it may be several times too narrow, though the only one that we could set against measurement was too wide."]}, "run_times": {"relaxation_and_ground_state": ["The learned potential PET-OMat, first guess at the structure, which DFT may not use (10 atoms): 8 s on 4 vCPUs (Intel Xeon).", "r²SCAN+U single point, 19 runs: from 8 s to 40 s (both of those: 10 atoms, 4×4×4 k-mesh, spin-polarised) on 4 vCPUs (Intel Xeon), summing to 6.4 min.", "r²SCAN+U single point, 5 runs (20 atoms, spin-polarised, light settings): from 8 s to 32 s (both of those: 108 k-points) on 16 vCPUs, summing to 91 s.", "r²SCAN+U search for the lowest filling of the orbitals, 3 runs (spin-polarised, light settings): from 31 s (20 atoms, 12 k-points) to 1.7 min (10 atoms, 3×3×3 k-mesh) on 4 vCPUs (Intel Xeon), summing to 2.9 min.", "r²SCAN+U relaxation, 11 runs (spin-polarised): from 12 s (10 atoms, 7×7×7 k-mesh, 5 steps) to 3.1 min (20 atoms, 392 k-points, 2 steps) on 16 vCPUs, summing to 11 min.", "r²SCAN+U single point with band energies, 2 runs (20 atoms, 392 k-points, spin-polarised): 22 s (bands at 15 k-points) and 1.9 min (bands at 227 k-points) on 16 vCPUs.", "Together these used 4.5 vCPU-hours."]}}